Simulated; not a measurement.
{"property": "hyperfine couplings of a paramagnetic defect, as ESR and ENDOR would see them", "host": "α-Al₂O₃", "formula": "Al2O3", "defect": "C on a site of O", "symbol": "C_O", "charge": 3, "spin_S": "1/2", "method": "Every coupling is calculated by DFT, and not measured, in the plane-wave PAW program VASP 6.6.1 (a patched build), with the tensors as in Szász, Hornos, Marsman and Gali (Phys. Rev. B 88, 075202). Each is under its method's name: the screened hybrid HSE06; DD-PBE0, an unscreened hybrid with a share of 1/ε∞ = 0.322 of exact exchange (with ε∞ from r²SCAN in our DFT code); the meta-GGA r²SCAN; or the GGA PBEsol. With less exact exchange a trapped carrier tends to spread further. The cell has 190 sites, on r²SCAN's lattice from our DFT code, with the Γ point alone, a cutoff of 400 eV and the PAW files Al_GW, C and O. The starting structure and the spin came from an earlier search over sites, shapes and spins, in r²SCAN and HSE06 in our DFT code. HSE06 relaxed it at that spin, aiming at forces under 0.05 eV/Å. Each method was then made self-consistent at that one structure and spin, from HSE06's orbitals. The contact term includes VASP's perturbative term for the core's polarisation at C and O, which VASP finds with a GGA's potential in every method. It leaves out the frozen core's polarisation at Al. The calculation is scalar-relativistic, with no spin–orbit coupling, and so has no g shift and no orbital term. It has no vibrations either. Nuclear spins, moments and abundances are from EasySpin's table, after Stone (IAEA INDC(NDS)-0658 and 0650).", "lab_check": "For nuclei other than transition-metal guests' own, the method passed its check against 73 measured couplings of 45 centres: HSE06's median error in a coupling's size was 7%, with 65 within 30%. DD-PBE0's was 7%, r²SCAN's 10% and PBEsol's 19%. HSE06's median error in 16 measured quadrupole couplings' sizes was 8%, and 58 of 71 centres had the point group of their source's model. Signs weren't checked, and many of the measured values were read from abstracts or from others' tables. Another 8 measured centres have no finished calculation.", "known_error": "In tests in HSE06 on a few centres, the largest coupling of the atom with the most spin changed by up to 7% in a cell twice as large (5 centres, in SiC, AlN, Si₃N₄ and HfO₂), by up to 3% with a higher cutoff and finer grids (9 centres), and by under 1% when relaxed further (10). In the first two of those tests, weaker couplings changed by up to 11% and 6%. All of those were at the Γ point. For five more centres in smaller cells of InGaZnO₄, In₂O₃ and ZnO, three of them at a mean-value point, the higher cutoff and finer grids changed none by over 4%. In narrower gaps the spin reaches further, and the errors are larger: for Se⁺ in Si, in PBEsol, 512 sites on a mesh changed the nearest Si's coupling by about 20%, and a weaker one by over a factor of two. Each PAW file was tested on a few small radicals or free ions, against all-electron X2C in PySCF in the same functional, with the coupling's operator by our own code. Each isotope below has VASP's error in a for the worst test with s-like spin, and for the worst with pure p or d spin, whose a comes from polarisation alone, where there was such a test. Those errors are percentages of the all-electron HSE06 value, and a positive one lies on the side away from zero. With p or d spin, much of r²SCAN's and PBEsol's difference from HSE06 in a is this error in the core's treatment, so b and the atoms' spins compare the functionals more fairly. The field gradients weren't tested in that way. Quadrupole couplings of B, Zn, Ga, Ge and In may be somewhat off. Searching 61 defects again, with three times the random moves, found a lower state at 7 of their 183 stable charges (4%).", "definitions": "Couplings are for H = S·A·I, with the state's whole spin S, and include the sign of the isotope's magnetic moment. The isotropic part a is the contact term. The axial part b is half of the dipolar principal value of largest size, so an axial tensor has a + 2b along its axis and a − b across it. At g = 2, 28.0 MHz splits a line by 1 mT. Vzz is the electric field gradient's principal value of largest size, and η is |Vxx − Vyy|/|Vzz|. In the methods other than HSE06, b and Vzz are from the principal values whose axes lie nearest to HSE06's. An atom's spin is the net spin, in electrons, of all the space that is nearer to it than to any other atom, so a vacancy's is shared among its neighbours. The parts by angular momentum are those within its PAW sphere, which misses much of a diffuse orbital and can take in some of a neighbour's. Places are in Å from the defect's middle. They and the axes are in the Cartesian frame of the primitive cell below. A small v is a vacancy.", "notes": ["The quadrupole coupling of Al may be somewhat too small, through its PAW file."], "structure_in_HSE06": {"in_words": "One C lies between the sites, with 2 O at 1.41 to 1.43 Å and 2 Al at 2.16 to 2.18 Å. A 4-fold site of O is empty, 1.24 Å from the C. Of the host's other atoms, these have drawn apart: Al–O from 1.97 to 2.70 Å.", "atoms_as_element_x_y_z_spin": ["C -0.27 -0.26 -0.50 0.62", "O 0.65 -0.93 -1.32 0.08", "O -1.28 0.16 -1.42 0.07", "Al -0.77 -1.23 1.39 0.03", "Al -0.71 1.85 -0.38 0.04", "Al 1.88 0.43 -0.86 0.02", "Al 1.84 0.25 1.96 0.00", "O 2.37 -0.92 0.50 0.00", "Al -0.73 -1.22 -2.68 0.00", "O 2.40 1.51 0.51 0.01", "O 0.80 1.68 -1.68 0.04", "O -2.41 -1.05 0.56 0.04", "O 0.78 -1.09 2.60 0.00"]}, "spin_on_all_atoms_by_element": {"HSE06": {"Al": 0.1, "C": 0.62, "O": 0.28}, "DD-PBE0": {"Al": 0.1, "C": 0.63, "O": 0.27}, "r²SCAN": {"Al": 0.1, "C": 0.61, "O": 0.29}, "PBEsol": {"Al": 0.11, "C": 0.57, "O": 0.32}}, "isotopes": {"¹³C": {"I": "1/2", "γ/2π_MHz/T": 10.708, "natural_abundance_percent": 1.07, "tests_on_radicals": {"with s-like spin": {"all_electron_a_in_HSE06_MHz": 288, "VASP's_error_percent": {"HSE06": 1, "r²SCAN": 9, "PBEsol": 5}}, "with pure p spin": {"all_electron_a_in_HSE06_MHz": 83.2, "VASP's_error_percent": {"HSE06": 5, "r²SCAN": 40, "PBEsol": 19}}, "VASP's_error_in_b_in_HSE06_percent": 3}}, "²⁷Al": {"I": "5/2", "γ/2π_MHz/T": 11.103, "Q_barn": 0.1466, "natural_abundance_percent": 100.0, "tests_on_radicals": {"with s-like spin": {"all_electron_a_in_HSE06_MHz": 640, "VASP's_error_percent": {"HSE06": -1, "r²SCAN": -5, "PBEsol": 0}}, "with pure p spin": {"all_electron_a_in_HSE06_MHz": -118, "VASP's_error_percent": {"HSE06": 4, "r²SCAN": 11, "PBEsol": -4}}, "VASP's_error_in_b_in_HSE06_percent": 0}}, "¹⁷O": {"I": "5/2", "γ/2π_MHz/T": -5.774, "Q_barn": -0.0256, "natural_abundance_percent": 0.038, "tests_on_radicals": {"with s-like spin": {"all_electron_a_in_HSE06_MHz": -275, "VASP's_error_percent": {"HSE06": 3, "r²SCAN": 15, "PBEsol": 6}}, "with pure p spin": {"all_electron_a_in_HSE06_MHz": -58.8, "VASP's_error_percent": {"HSE06": 5, "r²SCAN": 69, "PBEsol": 19}}, "VASP's_error_in_b_in_HSE06_percent": 2}}}, "about_the_shells": "No symmetry was imposed on the runs. The approximate point group has those of the crystal's operations that keep the nearby atoms within 0.07 Å (0.2 Å in a flexible network, if its bonds match), and the main spins and their couplings within 15%, in HSE06 or on a mesh if one was run. Spins and tensors are averaged over it, since the supercell and its k-point often have less symmetry than the defect. Where they split like nuclei by more than that, the group found is too low. A shell is the nuclei of one element that lie about as far from the defect's middle and whose principal values match within about 5% of the largest, by symmetry or by chance. Its values are their mean, and its place, neighbours and axis are those of one of them. Only the defect's own atoms, those with the most spin and the most strongly coupled are given, and none that lies nearly as close to the defect's image in the next cell. The values are for one frozen structure, whose spin can be gathered on fewer atoms than ESR finds. A real centre that hops or tunnels between like distortions shows their average, and one on another of the host's sites may differ.", "approximate_point_group": "C1", "shells": [{"nucleus": "¹³C", "count": 1, "role": "the defect's own and the one with the most spin in HSE06", "place_Å": "-0.27 -0.26 -0.50", "neighbours": "2 O at 1.41 to 1.43 Å and 2 Al at 2.16 to 2.18 Å", "spin_on_each_atom": {"HSE06": 0.616, "DD-PBE0": 0.627, "r²SCAN": 0.615, "PBEsol": 0.566}, "spin_in_its_sphere_in_HSE06": {"s": 0.028, "p": 0.362}, "isotropic_a_MHz": {"HSE06": 117, "DD-PBE0": 125, "r²SCAN": 174, "PBEsol": 93.0}, "core's_part_of_a_in_HSE06_MHz": -80.9, "axial_b_MHz": {"HSE06": 72.0, "DD-PBE0": 73.1, "r²SCAN": 75.0, "PBEsol": 64.9}, "principal_values_in_HSE06_MHz": [261, 47.1, 43.7], "axis_of_b_in_HSE06": "0.47 0.84 -0.29"}, {"nucleus": "²⁷Al", "count": 1, "place_Å": "-0.71 1.85 -0.38", "from_the_nearest_atom_with_the_most_spin_Å": 2.16, "neighbours": "5 O at 1.76 to 2.07 Å and 1 C at 2.16 Å", "spin_on_each_atom": {"HSE06": 0.038, "DD-PBE0": 0.038, "r²SCAN": 0.036, "PBEsol": 0.038}, "spin_in_its_sphere_in_HSE06": {"s": 0.004, "p": 0.009, "d": 0.007}, "isotropic_a_MHz": {"HSE06": 32.8, "DD-PBE0": 32.2, "r²SCAN": 31.2, "PBEsol": 38.6}, "axial_b_MHz": {"HSE06": 5.33, "DD-PBE0": 5.4, "r²SCAN": 4.99, "PBEsol": 4.95}, "principal_values_in_HSE06_MHz": [43.5, 27.8, 27.2], "axis_of_b_in_HSE06": "-0.46 0.85 -0.27", "quadrupole_coupling_eQVzz/h_MHz": {"HSE06": 5.61, "DD-PBE0": 5.71, "r²SCAN": 5.36, "PBEsol": 5.17}, "η_in_HSE06": 0.9}, {"nucleus": "¹⁷O", "count": 1, "place_Å": "0.65 -0.93 -1.32", "from_the_nearest_atom_with_the_most_spin_Å": 1.41, "neighbours": "1 C at 1.41 Å and 3 Al at 1.89 to 2.19 Å", "spin_on_each_atom": {"HSE06": 0.078, "DD-PBE0": 0.076, "r²SCAN": 0.078, "PBEsol": 0.083}, "spin_in_its_sphere_in_HSE06": {"s": 0.001, "p": 0.054}, "isotropic_a_MHz": {"HSE06": -9.17, "DD-PBE0": -10.3, "r²SCAN": -16.9, "PBEsol": -3.17}, "core's_part_of_a_in_HSE06_MHz": 10.3, "axial_b_MHz": {"HSE06": -14.9, "DD-PBE0": -14.9, "r²SCAN": -14.3, "PBEsol": -14.8}, "principal_values_in_HSE06_MHz": [-39.0, 6.48, 4.99], "axis_of_b_in_HSE06": "0.46 0.84 -0.27", "quadrupole_coupling_eQVzz/h_MHz": {"HSE06": -7.81, "DD-PBE0": -7.91, "r²SCAN": -7.88, "PBEsol": -7.35}, "η_in_HSE06": 0.49}, {"nucleus": "¹⁷O", "count": 1, "place_Å": "-1.28 0.15 -1.42", "from_the_nearest_atom_with_the_most_spin_Å": 1.43, "neighbours": "1 C at 1.43 Å and 3 Al at 1.95 to 2.07 Å", "spin_on_each_atom": {"HSE06": 0.067, "DD-PBE0": 0.065, "r²SCAN": 0.066, "PBEsol": 0.07}, "spin_in_its_sphere_in_HSE06": {"s": 0.001, "p": 0.045}, "isotropic_a_MHz": {"HSE06": -8.48, "DD-PBE0": -9.48, "r²SCAN": -15.4, "PBEsol": -2.96}, "core's_part_of_a_in_HSE06_MHz": 8.66, "axial_b_MHz": {"HSE06": -12.9, "DD-PBE0": -13.0, "r²SCAN": -12.3, "PBEsol": -12.7}, "principal_values_in_HSE06_MHz": [-34.4, 5.18, 3.73], "axis_of_b_in_HSE06": "0.46 0.88 -0.09", "quadrupole_coupling_eQVzz/h_MHz": {"HSE06": -7.69, "DD-PBE0": -7.79, "r²SCAN": -7.77, "PBEsol": -7.22}, "η_in_HSE06": 0.23}, {"nucleus": "¹⁷O", "count": 1, "place_Å": "-2.41 -1.05 0.56", "from_the_nearest_atom_with_the_most_spin_Å": 2.52, "neighbours": "4 Al at 1.85 to 1.97 Å", "spin_on_each_atom": {"HSE06": 0.043, "DD-PBE0": 0.041, "r²SCAN": 0.046, "PBEsol": 0.051}, "spin_in_its_sphere_in_HSE06": {"s": 0.002, "p": 0.035}, "isotropic_a_MHz": {"HSE06": -15.7, "DD-PBE0": -16.4, "r²SCAN": -17.6, "PBEsol": -12.7}, "core's_part_of_a_in_HSE06_MHz": 5.86, "axial_b_MHz": {"HSE06": -7.63, "DD-PBE0": -7.38, "r²SCAN": -8.31, "PBEsol": -8.65}, "principal_values_in_HSE06_MHz": [-31.0, -8.15, -8.03], "axis_of_b_in_HSE06": "0.96 0.14 -0.24", "quadrupole_coupling_eQVzz/h_MHz": {"HSE06": 2.79, "DD-PBE0": 2.82, "r²SCAN": 2.66, "PBEsol": 2.5}, "η_in_HSE06": 0.21}, {"nucleus": "¹⁷O", "count": 1, "place_Å": "0.80 1.68 -1.68", "from_the_nearest_atom_with_the_most_spin_Å": 2.51, "neighbours": "4 Al at 1.85 to 2.00 Å", "spin_on_each_atom": {"HSE06": 0.04, "DD-PBE0": 0.039, "r²SCAN": 0.042, "PBEsol": 0.043}, "spin_in_its_sphere_in_HSE06": {"s": 0.002, "p": 0.03}, "isotropic_a_MHz": {"HSE06": -16.9, "DD-PBE0": -17.7, "r²SCAN": -19.7, "PBEsol": -13.7}, "core's_part_of_a_in_HSE06_MHz": 5.03, "axial_b_MHz": {"HSE06": -6.69, "DD-PBE0": -6.62, "r²SCAN": -7.03, "PBEsol": -6.84}, "principal_values_in_HSE06_MHz": [-30.3, -10.5, -10.1], "axis_of_b_in_HSE06": "-0.30 -0.35 0.89", "quadrupole_coupling_eQVzz/h_MHz": {"HSE06": 2.78, "DD-PBE0": 2.79, "r²SCAN": 2.71, "PBEsol": 2.61}, "η_in_HSE06": 0.29}, {"nucleus": "²⁷Al", "count": 1, "place_Å": "-0.77 -1.23 1.39", "from_the_nearest_atom_with_the_most_spin_Å": 2.18, "neighbours": "5 O at 1.85 to 1.97 Å and 1 C at 2.18 Å", "spin_on_each_atom": {"HSE06": 0.03, "DD-PBE0": 0.03, "r²SCAN": 0.027, "PBEsol": 0.032}, "spin_in_its_sphere_in_HSE06": {"s": 0.002, "p": 0.009, "d": 0.008}, "isotropic_a_MHz": {"HSE06": 13.0, "DD-PBE0": 12.6, "r²SCAN": 9.54, "PBEsol": 20.2}, "axial_b_MHz": {"HSE06": 6.03, "DD-PBE0": 6.09, "r²SCAN": 5.53, "PBEsol": 5.79}, "principal_values_in_HSE06_MHz": [25.1, 7.2, 6.74], "axis_of_b_in_HSE06": "-0.32 -0.49 0.81", "quadrupole_coupling_eQVzz/h_MHz": {"HSE06": 5.2, "DD-PBE0": 5.25, "r²SCAN": 4.97, "PBEsol": 5.03}, "η_in_HSE06": 0.15}, {"nucleus": "¹⁷O", "count": 1, "place_Å": "0.07 -2.64 0.52", "from_the_nearest_atom_with_the_most_spin_Å": 2.61, "neighbours": "4 Al at 1.84 to 1.97 Å", "spin_on_each_atom": {"HSE06": 0.029, "DD-PBE0": 0.028, "r²SCAN": 0.031, "PBEsol": 0.034}, "spin_in_its_sphere_in_HSE06": {"s": 0.001, "p": 0.023}, "isotropic_a_MHz": {"HSE06": -10.5, "DD-PBE0": -11.0, "r²SCAN": -11.9, "PBEsol": -8.32}, "core's_part_of_a_in_HSE06_MHz": 3.87, "axial_b_MHz": {"HSE06": -5.2, "DD-PBE0": -5.08, "r²SCAN": -5.61, "PBEsol": -5.67}, "principal_values_in_HSE06_MHz": [-20.9, -5.38, -5.23], "axis_of_b_in_HSE06": "-0.37 0.92 -0.15", "quadrupole_coupling_eQVzz/h_MHz": {"HSE06": 2.23, "DD-PBE0": 2.24, "r²SCAN": 2.12, "PBEsol": 2.05}, "η_in_HSE06": 0.75}], "agreement_between_methods": {"about": "Each is against HSE06. The overlap is 1 − Σ|s − s′|/Σ(|s| + |s′|) over all atoms, and is 1 where their spins are the same. The counts and the mean are over the shells above that have a principal value of 5 MHz or more in HSE06, and the mean is of the changes' sizes, in the principal value whose axis lies nearest to that of HSE06's largest.", "DD-PBE0": {"overlap_of_the_atoms'_spins": 0.99, "shells_with_the_same_sign_of_a": "8 of 8", "same_strongest_shell": true, "mean_change_in_the_largest_principal_value_percent": 2}, "r²SCAN": {"overlap_of_the_atoms'_spins": 0.99, "shells_with_the_same_sign_of_a": "8 of 8", "same_strongest_shell": true, "mean_change_in_the_largest_principal_value_percent": 14}, "PBEsol": {"overlap_of_the_atoms'_spins": 0.95, "shells_with_the_same_sign_of_a": "8 of 8", "same_strongest_shell": true, "mean_change_in_the_largest_principal_value_percent": 13}}, "host_crystal": {"space_group": "R-3c", "primitive_cell_Å": ["-4.7596 0.0000 0.0000", "2.3798 -4.1219 0.0000", "-2.3798 1.3740 4.3321"], "supercell_matrix": [[-2, -3, -1], [0, 2, -1], [3, 0, -1]], "nearest_image_Å": 12.7}, "run_times": ["a rough start in PBEsol or PBEsol+U, an HSE06 relaxation, and the couplings in HSE06 and then in the three other methods, in VASP (190 atoms): 2,847 s on 16 vCPUs (Intel Xeon)."]}